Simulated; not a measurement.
{"formula": "Sc3AsP2", "space_group": "P-3m1", "property": "surface energy and work function", "of": {"face": "(1 0 -1 0)", "termination": "Sc (out of ScP), with P (out of ScP) at 1.10 Å and ScAs at 2.19 Å beneath it as cut"}, "method": {"name": "r²SCAN on a slab", "program": "dft", "known_error": "In our r²SCAN tests, work functions were 0.2 eV too low on average and up to 0.7 (37 faces of 16 crystals), and five elements' mean surface energies within 21% of measurement; compounds' are untested."}, "notes": ["The surface stress is rough: in our test on one face of a metal, it went from 0.8 to 1.9 N/m with the mesh and the thickness.", "The cut isn't flat, but goes round some atoms.", "The slab is bare and stoichiometric. A learned potential (PET-OMat) chose its cut and starting positions, from which r²SCAN relaxed it. A reconstruction may have been missed, and no other thickness was tried."], "structure": {"cell": {"a": 3.796, "c": 9.306}, "sites": [["Sc", "1a", 0, 0, 0], ["Sc", "2d", "1/3", "2/3", 0.3268], ["As", "1b", 0, 0, 0.5], ["P", "2d", "1/3", "2/3", 0.836]], "relaxed_in": "r²SCAN", "starting_structure": "a calculated one from the Open Quantum Materials Database", "slab": {"atoms": 30, "thickness_A": 16.4, "surface_cell": {"a": 3.8, "b": 9.31, "gamma": 90.0}}}, "values": {"surface_energy_J_per_m2": 1.71, "work_function_eV": 2.7, "tensile_surface_stress_averaged_over_directions_N_per_m": -0.2, "outer_atoms_move_out_from_slab_middle_A": {"Sc": -0.47}}, "ground_state": {"method": "r²SCAN", "program": "dft", "energy_above_hull_meV_per_atom": 3, "magnetic_order": "none"}, "notes_on_the_results": {"notes": ["The cut breaks 11.3 Sc–As (2.72 Å) and 11.3 Sc–P (2.66 to 2.67 Å) bonds per nm², for the two new faces together."]}, "run_times": {"this_property": ["The learned potential PET-OMat, first guess at the structure, which DFT may not use (6 atoms): 7 s on 4 vCPUs (Intel Xeon).", "The learned potential PET-OMat, screening and relaxations of candidate slabs, 3 runs (at most 112 atoms): from 34 s (1 face) to 2.2 min (14 faces) on 16 vCPUs, summing to 3.4 min.", "r²SCAN relaxation in a fixed cell, 3 runs (cell with vacuum): from 17 s (24 atoms, 60 k-points, 5 steps) to 82 s (30 atoms, 40 k-points, 4 steps) on 16 vCPUs, summing to 2.2 min.", "r²SCAN single point, 4 runs: from 16 s (12 atoms, 945 k-points) to 39 s (30 atoms, 75 k-points, cell with vacuum) on 16 vCPUs, summing to 95 s.", "r²SCAN single point, 2 runs (6 atoms): 74 s (1,800 k-points) and 80 s (1,875 k-points) on 4 vCPUs (Intel Xeon).", "Together these used 2.1 vCPU-hours.", "These runs were for 3 cuts of its faces together."]}}